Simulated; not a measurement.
{"formula": "Fe2MnAl", "space_group": "F-43m", "property": "Bader charges", "method": {"name": "r²SCAN, with Bader's analysis of the density", "program": "our DFT code", "known_error": "In our tests on over 100 crystals, our DFT code's and VASP's mean charges of an element differed by 0.01 e in the median, and by about 0.3 e at most, in perchlorates, where our DFT code's match a calculation with all the electrons."}, "notes": ["Sites are numbered by element in the order of the structure's list, and are given only where an element's atoms differ by 0.05 e or more.", "A Bader charge is not an oxidation state: in a salt it's usually smaller, and in an alloy it also counts how the atoms share the space.", "Our own script averages the atoms' charges, and gives any maximum of the density on a bond between two like atoms of a non-metal or metalloid to those atoms.", "Electrons between the atoms, as in an electride, count as an atom's unless the density has a maximum there.", "The remaining notes are on the crystal's structure and ground state.", "r²SCAN puts the magnetic metals Cr, Fe and Co too low in energy beside many of their compounds, so one that has been made can seem unstable, most of all where that element is among its competing phases.", "r²SCAN can give a metal moments that are too large, or that the real one lacks, and can choose the wrong order."], "caution": "The crystal's structure or ground state is in some doubt; see the notes after the results.", "structure": {"cell": {"a": 5.86}, "sites": [["Fe", "4a", 0, 0, 0], ["Fe", "4c", 0.25, 0.25, 0.25], ["Mn", "4b", 0.5, 0.5, 0.5], ["Al", "4d", 0.75, 0.75, 0.75]], "relaxed_in": "r²SCAN", "starting_structure": "a calculated one from the Alexandria database"}, "values": {"mean_charges_e": {"Fe": -0.45, "Mn": -0.21, "Al": 1.12}, "charges_of_unlike_sites_e": {"Fe1": -0.67, "Fe2": -0.24}, "mean_basin_volumes_Å3": {"Fe": 13.9, "Mn": 13.7, "Al": 8.8}}, "ground_state": {"method": "r²SCAN", "program": "our DFT code", "energy_above_hull_meV_per_atom": 14, "magnetic_order": "ferromagnetic"}, "notes_on_the_results": {"notes": ["The remaining notes are on the crystal's structure and ground state.", "The crystal's relaxation moved far from the starting structure.", "The crystal's relaxation began in space group Imm2 with 4 atoms in the primitive cell, and ended within 0.03 Å of the higher symmetry of space group F-43m."]}, "run_times": {"this_property": ["Our DFT code, r²SCAN single point with Bader charges (4 atoms, 16×16×16 k-mesh, spin-polarised): 59 s on 4 vCPUs (Intel Xeon)."]}}